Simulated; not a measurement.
{"fragment": "MoCl5", "formula": "MoCl5", "covered_by": "N(CH3)2*, 4 in the cell, or 3.2 a nm²", "face": "tetragonal MoSi₂(112)", "about": "Part of a network of reactions for the thermal atomic layer deposition of MoSi2 on itself. The slab was cut from the crystal at rev-vdW-DF2's lattice (a = 3.215, c = 7.867 Å), and is 8.3 Å thick, with its lowest 57% of atoms held and Si outermost. In rev-vdW-DF2 it had the lowest surface energy of 19 endings of 9 low-index faces that aren't polar, each in its smallest cell, at chemical potentials midway between those of the film's equilibria with its two neighbouring solids. In rev-vdW-DF2's tests of this slab with Cl, CO and an adatom, a finer k-mesh than the energies' moved an energy of adsorption by up to 0.02 eV (1.8%), a wider cell (where the site was the same) by 0.03 eV (2.3%), and more held layers by 0.09 eV (7.4%), where the percentages are of those energies' mean size. Its outer atoms shift off their symmetric places, in patterns that lie within 0.02 eV a cell of one another. The film is taken to be this form of the crystal, though it may grow in another, or be amorphous.", "method": "Plane-wave PAW DFT in our DFT code. rev-vdW-DF2 made the structures and vibrations, from starts that learned potentials proposed, and r²SCAN+rVV10, optB88-vdW and RPBE are single points on those structures. optB88-vdW is close kin to rev-vdW-DF2, so their agreement shows little. RPBE has no dispersion, so it binds large fragments too weakly, to the slab and to each other. A star marks what is adsorbed. Energies are electronic, with no zero-point energy unless they say so. PET-MAD ran with D3 dispersion. The slab is Mo24Si60, with its lowest 48 atoms held, in a cell of 1.24 nm² by 30 Å, with a dipole correction. Its k-mesh is 2×2 shifted for structures and 3×3 for energies, which are extrapolated from a Gaussian smearing of 0.2 eV. Each energy had a search for lower electronic states. rev-vdW-DF2's also tested for a magnet, and the other methods have spin only where it found one. In a bond or a structure the slab's atoms are marked (s) and the layer's (l), and z is from the slab's highest atom under the layer alone. Atoms count as bonded within 1.22 times the sum of their covalent radii plus 0.1 Å, and hollows of different stacking aren't told apart. Wavenumbers are with the slab held still, so by the reduced mass the stretch of a bond to one of its atoms is too low, by up to about half where that atom is much the lighter. The layer is held still too, so the stretch of a heavy atom's bond to one of its light atoms can be several times too low. The layer's copies are spectators, and whatever the equation names is added to them. Every structure has that same count, which stay whole on the slab but are arranged anew, and its energy is taken against the layer alone, as its own search arranged it, which needn't be the lowest way. What is added can squeeze the spectators into the rest of a small cell, which can cost more than on a wide face at this coverage. Only a metal atom that is added, bare or in a complex, may bond to spectators, and not if one of its ligands is their like. Any other bond to one counts as another species, and so as another step. Whether such a layer would form, or last at a process's temperature, isn't tested here.", "the_layer_alone_in_rev-vdW-DF2": {"copies_by_their_bonds": {"N to 1 Si": 4}}, "known_errors": ["Against 9 binding energies of H, O and small molecules on Ru, Rh and Ir, derived from measurements, the mean absolute error was 0.33 eV (29% of the mean size) in rev-vdW-DF2, 0.49 (43%) in r²SCAN+rVV10, 0.33 (29%) in optB88-vdW and 0.29 (25%) in RPBE. In rev-vdW-DF2, all of them were too strong. RPBE's error is mostly that of NH₃ and two alkanes, which it binds too weakly or not at all. In rev-vdW-DF2, 7 differences between them of over 0.2 eV (0.61 on average) were 25% off, and 100% had the right sign. So rev-vdW-DF2 missed our pass mark (0.2 eV and 25%, with differences under 50% off and 85% right in sign). Trends between faces are barely tested. No measured case had a halogen, a precursor or a large ligand, or was on Mo or a compound.", "In all 26 whole reactions that were checked against tabulated enthalpies (of metal halides, carbonyls and RuO₄), all four methods put the way from the gaseous precursor to the film too far uphill, by a mean 1.6 to 1.9 eV a molecule (47% to 57% of the mean size). Their spread doesn't show this error, and how it's shared among the steps is unknown.", "That check is of clean faces. Among spectators only two values were checked, water's binding among O on Ru and CO's barrier to burning among O on Rh (with 0.44 of a layer, against the measured 0.5), and the mean absolute error was 0.18 eV (20% of the mean size) in rev-vdW-DF2, 0.33 (37%) in r²SCAN+rVV10, 0.18 (21%) in optB88-vdW and 0.27 (30%) in RPBE. These are too few for a pass.", "A lower arrangement may exist. A fragment that is no step's reactant has seldom had such a start.", "Of 161 random states and tops on covered faces, a search twice as long from another seed found one lower by over 0.1 eV for 29 (18%), by 1.12 eV at most, and only a higher one for 25. It found one for 1 of the 2 that had none.", "In 14 random cases with no spin in the narrower cells, VASP's r²SCAN+rVV10 gave the saddles' heights over their two ends within 0.008 eV of this program's on average (1.0% of their mean size), and 0.04 eV at worst."], "search": "The learned potential PET-MAD relaxed 56 starts, and then 32 changes to the lowest. The starts brought the free molecule down onto the layer or into a hole in it, or took its poses from the clean face, so a lower form may lie behind a barrier. Some were set aside, as it broke up (4 starts). Another learned potential relaxed the lowest again. DFT relaxed 6 of the proposed structures.", "reaction": "MoCl5(g) → MoCl5*", "its_energy_eV": {"covered": {"rev-vdW-DF2": -2.42, "r²SCAN+rVV10": -2.78, "optB88-vdW": -2.56, "RPBE": 0.18, "range": "2.96 eV, 149% of their mean size (0.36 eV without RPBE)", "signs": "differ, but only by RPBE's"}, "clean": {"rev-vdW-DF2": -3.49, "r²SCAN+rVV10": -3.75, "optB88-vdW": -3.44, "RPBE": -1.91}}, "rise_from_the_clean_face_eV": {"rev-vdW-DF2": 1.07, "r²SCAN+rVV10": 0.97, "optB88-vdW": 0.88, "RPBE": 2.08, "range": "1.20 eV, 96% of their mean size (0.19 eV without RPBE)", "signs": "agree"}, "entrance": "PET-MAD pressed the molecule through the layer onto the slab and lifted it off in several ways, and DFT relaxed only the highest point of the lowest one or two, with the height of its centre held and springs that keep its bonds from stretching far, which can raise it. A point whose layer then moved by over 0.8 Å is passed over, so the easiest way in may be lower. It lay 5.5 Å from the slab, and at -0.66 eV against the free molecule in rev-vdW-DF2. So no clear barrier over the gas was seen, but the potential may hide one further in. The layer moved by up to 0.5 Å in that relaxation, so a point further in may lie higher.", "in_rev-vdW-DF2": {"bonded": "Mo to 3 Si; Cl to 1 Si (×4)", "bonded_on_the_clean_face": "Mo to 2 Mo and 2 Si; Cl to 1 Si (×4)", "bonds_to_the_slab_Å": {"Mo1–Si(s)": [2.72, 2.72, 2.77], "Cl2–Si(s)": [2.33], "Cl3–Si(s)": [2.25], "Cl5–Si(s)": [2.26], "Cl6–Si(s)": [2.55]}, "own_bonds_Å": {"Mo1–Cl2": 2.44, "Mo1–Cl3": 2.49, "Mo1–Cl4": 2.37, "Mo1–Cl5": 2.5, "Mo1–Cl6": 2.37}, "bader_charge_e": -1.73, "bader_charges_e": {"Mo1": 1.28, "Cl2": -0.62, "Cl3": -0.64, "Cl4": -0.54, "Cl5": -0.64, "Cl6": -0.58}, "work_function_eV": {"the_layer_alone": 3.81, "with_it": 4.84}, "moment_of_the_cell_μB": 1.94, "to_the_nearest_spectators_Å": ["Cl6–H(l) 2.50", "Cl2–H(l) 2.54", "Cl5–H(l) 2.63"], "structure_Å": "Mo1 0.00 0.00 1.84; Cl2 -1.68 -1.77 1.87; Cl3 -1.88 1.61 2.13; Cl4 -0.02 -0.05 4.21; Cl5 1.79 -1.72 2.10; Cl6 1.58 1.77 1.87; Si(s) -1.19 -1.14 -0.33; Si(s) -1.46 1.36 -0.07; Si(s) 1.32 -1.40 -0.08; Si(s) 2.20 2.27 -0.56; H(l) 3.55 3.06 2.71; H(l) -3.59 -2.96 3.04; H(l) 0.33 -3.90 1.86"}, "doubts": ["Some of these results are doubtful; see the notes after them."], "notes_on_the_results": {"doubts": ["In rev-vdW-DF2 2 of 5 starts of MoCl5* on the clean face didn't stay as they were. The lowest of those became MoCl* + 4 Cl*, 2.13 eV below the given state, which may be short-lived."]}, "run_times": ["a search for a fragment's layers with the learned potential PET-MAD (165 atoms): 3,953 s on 16 vCPUs (AMD EPYC).", "anneals by molecular dynamics, and relaxations with a learned potential, and not DFT (120 atoms): 122 s on one shared H100.", "relaxations with a learned potential, and not DFT, 2 runs (120 to 126 atoms): 2 to 3 s each on one shared H100.", "rev-vdW-DF2 relaxation of a slab in our DFT code, 11 runs (120 to 126 atoms): 144 to 1,492 s each on 16 vCPUs (AMD EPYC, Intel Xeon).", "rev-vdW-DF2 single point on a slab in our DFT code, with a search for lower electronic states, 5 runs (120 atoms): 22 to 1,082 s each on 16 vCPUs (AMD EPYC, Intel Xeon).", "a search for a fragment's poses with the learned potential PET-MAD (90 atoms): 1,091 s on 16 vCPUs (AMD EPYC).", "a search for a fragment's poses among spectators with the learned potential PET-MAD (126 atoms): 1,213 s on 16 vCPUs (AMD EPYC).", "r²SCAN+rVV10 single point on a slab in our DFT code, with a search for lower electronic states, 2 runs (120 atoms): 159 to 168 s each on 16 vCPUs (AMD EPYC).", "optB88-vdW single point on a slab in our DFT code, with a search for lower electronic states, 2 runs (120 atoms): 51 to 57 s each on 16 vCPUs (AMD EPYC, Intel Xeon).", "RPBE single point on a slab in our DFT code, with a search for lower electronic states, 2 runs (120 atoms): 68 to 140 s each on 16 vCPUs (Intel Xeon).", "rev-vdW-DF2 single point on a slab in our DFT code, with a search for lower electronic states, 2 runs (126 atoms): 202 to 260 s each on 32 vCPUs (AMD EPYC).", "rev-vdW-DF2 force constants of an adsorbate by finite differences in our DFT code (126 atoms): 1,937 s on 16 vCPUs (Intel Xeon).", "r²SCAN+rVV10 single point on a slab in our DFT code, with a search for lower electronic states, 2 runs (126 atoms): 187 to 439 s each on 32 vCPUs (AMD EPYC).", "optB88-vdW single point on a slab in our DFT code, with a search for lower electronic states, 2 runs (126 atoms): 160 to 212 s each on 32 vCPUs (AMD EPYC).", "RPBE single point on a slab in our DFT code, with a search for lower electronic states, 2 runs (126 atoms): 87 to 202 s each on 32 vCPUs (AMD EPYC).", "rev-vdW-DF2 relaxation with a molecule's height held in our DFT code, with the learned potential PET-MAD choosing the steps, 2 runs (126 atoms): 268 to 555 s each on 16 vCPUs (AMD EPYC, Intel Xeon)."]}